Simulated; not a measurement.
{"material": "amorphous SiO₂/largely crystalline HfO₂ with an oxide layer of 75% Al and 25% Zr", "family": "dipole layers between amorphous silica and largely crystalline hafnia", "design": {"dopant": "Al", "codopant": "Zr", "share": 25}, "added_cations_1e14_per_cm2": {"Al": 5.44, "Zr": 1.81}, "method": "Learned potentials made this structure. NEP89 quenched the two films, and PET-MAD relaxed them, and then, with every mass set to 25 u, melted the middle of the stack at 5000 K, held it at 3200 K for 4.5 ps, cooled it to 1400 K in 9 ps and then to 100 K, and relaxed it. r²SCAN at 500 eV (PAW, Γ point, dipole correction) then relaxed it for up to 12 steps, towards 0.12 eV/Å. Atoms tagged 0 stayed where the potentials put them, and those tagged 2 moved as one body. The undoped stacks' and crystalline oxides' values were calculated beforehand in the DFT code, with the same PAW files. A threshold shift is the vacuum step of a blank, which is the same stack with a layer of HfO₂, less this stack's.", "check_against_measurements": "This method missed its check: for six elements, differences between mean shifts were 0.32 V off, where 0.25 was allowed and predicting no change gives 0.44. That supports a large change's direction, and not its size. The other quantities are unchecked. Measured with Al alone, in other stacks: +40 mV for each 10¹⁴/cm² (Suarez-Segovia et al., IEEE Electron Device Letters), and +0.12 V for 0.56 nm of its oxide (Zheng et al., IEEE Transactions on Electron Devices, 2022). No measured shift was compared for Zr.", "limits": "There is no silicon channel, gate metal or fixed charge, and the layer was put at the interface by hand. The potentials have no explicit long-range electrostatics. PET-MAD's energies favour large dipoles more than r²SCAN's do, so it probably exaggerates differences between layers. The slab's free faces can set its gap. The melt's height is fixed by an assumed volume for each oxide, which the added thickness mostly repeats.", "note": "This is one small glass. Its step scatters from glass to glass by 0.6 to 1.2 V, depending on the layer, so only the mean of many is a prediction. A state's shares are as the DFT code divides it among the atoms, and another division would give other shares.", "zero_of_the_shifts": "The blank only adds HfO₂ to HfO₂, which should shift nothing, yet its vacuum step lies 0.26 ± 0.05 V from that of the stack with no layer, for an unknown cause. So the zero of these shifts is unsure by about that much, and those from the blank were mostly more negative than the measured ones.", "threshold_shift_of_all_cells_V": {"mean": 0.137, "standard_error": 0.077, "cells": 126, "mean_from_the_stack_with_no_layer": 0.397}, "r2SCAN": {"vacuum_step_hafnia_less_silica_eV": -1.666, "slab_gap_eV": 3.659, "highest_filled_state_shares": {"O": 0.94, "Si": 0.0, "Hf": 0.01, "Zr": 0.0, "Al": 0.05}, "lowest_empty_state_shares": {"O": 0.39, "Si": 0.0, "Hf": 0.6, "Zr": 0.0, "Al": 0.0}, "threshold_shift_V": 0.006, "largest_force_left_eV_per_angstrom": 0.104, "dopants": {"Al": {"effective_coordination_number": 4.0, "oxygen_bond_angstrom": 1.79, "share_of_its_oxygens_on_Si": 0.21, "share_of_its_oxygens_on_Hf": 0.74}, "Zr": {"effective_coordination_number": 5.16, "oxygen_bond_angstrom": 2.072, "share_of_its_oxygens_on_Si": 0.2, "share_of_its_oxygens_on_Hf": 0.8}}, "Si_O_Si_bridges": 45, "oxygens_on_one_Si": 6, "O_O_bonds": 0}, "structure_from_the_learned_potentials": {"cell_angstrom": [10.5, 10.5, 29.0], "elements": "O O O O O O Si O O O O Si O Si O O O O O O Si Si O O O Si O O Si Si O O Si O O O Si Si O O O Si O Si O Si O O O O O Si Si Si O O Si Si O Si O Si O Si O O O Si O O O Si O Hf Hf O O Hf O Hf Hf O O Hf O O Hf O O O O O Hf Hf Hf O O O O O O Hf O Hf O O O Hf O Hf O Hf Hf Hf O O Hf O O O O O O Hf O O O O O O O O Hf O O O Hf Hf O O Hf Hf O O Zr Al O O Al O Al O O Al O O O O Al O O Zr O Al O", "tags": "011100101001001010101011100101000010110010110100011001110010010011011101122211221122222221111111222122221222111221111121211112221121122121222111111111111111111111111", "positions_angstrom": [[5.513, 0.102, 5.683], [9.851, 0.575, 10.011], [10.325, 6.241, 12.212], [6.038, 7.486, 10.808], [1.048, 9.253, 6.447], [4.401, 6.578, 8.571], [4.328, 3.64, 9.787], [0.268, 1.223, 5.642], [6.419, 1.518, 12.569], [9.171, 1.807, 7.628], [7.974, 6.078, 5.514], [3.748, 4.635, 12.501], [6.774, 4.021, 6.492], [9.333, 6.546, 8.256], [10.23, 0.091, 12.663], [2.059, 8.61, 8.76], [9.592, 8.649, 11.013], [5.366, 3.629, 8.574], [9.234, 6.439, 9.864], [2.837, 3.448, 9.134], [5.026, 7.777, 9.575], [8.251, 4.642, 6.292], [4.178, 4.821, 10.936], [7.938, 7.051, 12.307], [4.849, 4.946, 13.591], [6.03, 10.327, 8.697], [4.247, 4.987, 6.529], [6.189, 0.201, 10.251], [10.263, 1.562, 8.781], [2.288, 8.497, 10.313], [8.074, 7.434, 7.701], [4.642, 2.486, 6.275], [9.298, 1.867, 6.008], [9.106, 3.44, 5.57], [1.877, 1.895, 11.103], [2.879, 0.58, 6.182], [5.455, 1.129, 11.378], [1.283, 5.874, 11.645], [4.71, 0.629, 8.156], [7.489, 8.835, 5.587], [4.035, 0.562, 12.044], [4.408, 0.924, 6.566], [1.765, 7.02, 10.671], [2.863, 1.628, 12.377], [7.22, 0.104, 7.644], [4.904, 6.273, 14.563], [5.75, 8.758, 8.46], [9.016, 5.047, 7.682], [2.831, 7.26, 6.626], [3.291, 3.132, 12.829], [1.486, 9.661, 11.07], [1.318, 0.357, 6.562], [1.547, 7.996, 7.353], [1.576, 3.164, 10.121], [2.433, 5.654, 12.814], [1.243, 4.437, 11.002], [7.268, 7.373, 6.268], [4.265, 6.544, 6.949], [6.783, 9.384, 12.805], [5.257, 3.793, 6.961], [1.049, 0.831, 8.099], [6.52, 7.863, 12.362], [5.643, 7.14, 6.307], [7.098, 10.354, 6.032], [4.856, 2.418, 10.646], [3.881, 8.552, 10.45], [0.276, 7.023, 7.636], [10.376, 10.053, 11.169], [5.485, 7.368, 13.512], [0.215, 2.988, 9.314], [8.124, 0.929, 5.37], [9.223, 7.115, 11.351], [2.253, 1.789, 19.028], [0.446, 1.876, 23.199], [0.447, 7.131, 23.198], [5.699, 3.029, 23.621], [2.276, 4.65, 20.086], [5.755, 3.251, 18.401], [9.2, 8.28, 23.622], [9.197, 9.716, 22.094], [0.493, 0.524, 19.468], [9.122, 10.247, 19.985], [2.192, 8.278, 23.624], [7.446, 7.132, 23.202], [7.446, 0.626, 21.613], [3.946, 0.626, 21.611], [2.197, 4.465, 22.101], [5.697, 8.28, 23.63], [9.197, 5.838, 23.571], [5.49, 7.054, 19.195], [6.252, 3.031, 16.367], [2.422, 2.438, 16.317], [3.514, 0.632, 16.102], [1.993, 8.664, 17.911], [7.282, 0.62, 19.54], [0.748, 4.275, 18.092], [7.45, 3.353, 21.806], [3.947, 5.878, 21.616], [0.45, 5.869, 21.618], [0.738, 4.154, 14.592], [0.448, 3.343, 21.808], [3.946, 7.129, 23.202], [5.694, 0.588, 23.568], [2.196, 9.714, 22.092], [7.948, 4.661, 14.559], [0.446, 8.593, 21.799], [2.199, 5.836, 23.572], [5.698, 4.469, 22.096], [4.832, 1.435, 17.534], [4.018, 0.538, 19.406], [9.256, 5.022, 19.807], [5.696, 9.717, 22.098], [9.2, 4.467, 22.1], [7.234, 6.228, 19.303], [7.424, 0.451, 17.504], [0.348, 9.883, 17.808], [1.459, 6.386, 14.841], [5.697, 9.902, 19.944], [2.195, 3.025, 23.629], [5.787, 4.645, 19.955], [3.947, 3.352, 21.812], [9.992, 1.75, 18.25], [0.074, 7.502, 18.734], [4.007, 5.773, 19.503], [9.583, 9.39, 15.621], [9.196, 0.586, 23.566], [3.948, 8.6, 21.813], [0.446, 0.619, 21.614], [7.365, 4.802, 17.776], [7.687, 2.584, 19.09], [7.446, 5.879, 21.618], [1.012, 7.97, 13.823], [9.251, 0.802, 16.45], [9.197, 3.028, 23.626], [5.695, 5.838, 23.57], [2.15, 9.796, 15.728], [7.447, 1.882, 23.195], [0.711, 5.82, 19.504], [7.446, 8.6, 21.811], [2.195, 0.584, 23.564], [3.946, 1.878, 23.197], [9.186, 3.607, 18.237], [2.171, 9.82, 19.906], [7.707, 0.919, 15.072], [9.658, 7.742, 16.926], [9.526, 4.446, 15.126], [8.049, 7.458, 18.002], [0.134, 1.306, 15.173], [6.352, 1.258, 16.266], [2.526, 7.012, 19.018], [2.288, 3.267, 18.013], [3.635, 9.832, 17.74], [3.874, 4.172, 18.139], [6.648, 0.311, 13.784], [5.459, 1.907, 19.851], [2.163, 1.211, 13.802], [1.328, 7.432, 16.527], [5.232, 0.462, 15.058], [6.901, 4.614, 15.904], [3.405, 6.564, 15.094], [5.803, 5.945, 15.832], [0.647, 9.865, 14.308], [9.934, 6.068, 15.794], [1.357, 2.516, 14.882], [9.175, 3.154, 16.323]]}, "structure_after_r2SCAN": {"cell_angstrom": [10.5, 10.5, 29.0], "elements": "O O O O O O Si O O O O Si O Si O O O O O O Si Si O O O Si O O Si Si O O Si O O O Si Si O O O Si O Si O Si O O O O O Si Si Si O O Si Si O Si O Si O Si O O O Si O O O Si O Hf Hf O O Hf O Hf Hf O O Hf O O Hf O O O O O Hf Hf Hf O O O O O O Hf O Hf O O O Hf O Hf O Hf Hf Hf O O Hf O O O O O O Hf O O O O O O O O Hf O O O Hf Hf O O Hf Hf O O Zr Al O O Al O Al O O Al O O O O Al O O Zr O Al O", "tags": "011100101001001010101011100101000010110010110100011001110010010011011101122211221122222221111111222122221222111221111121211112221121122121222111111111111111111111111", "positions_angstrom": [[5.513, 0.102, 5.683], [9.873, 0.576, 10.027], [10.427, 6.27, 12.228], [6.065, 7.459, 10.8], [1.048, 9.253, 6.447], [4.401, 6.578, 8.571], [4.338, 3.628, 9.78], [0.268, 1.223, 5.642], [6.549, 1.523, 12.531], [9.171, 1.807, 7.628], [7.974, 6.078, 5.514], [3.868, 4.643, 12.485], [6.774, 4.021, 6.492], [9.333, 6.546, 8.256], [10.312, 0.078, 12.691], [2.059, 8.61, 8.76], [9.666, 8.648, 11.016], [5.366, 3.629, 8.574], [9.286, 6.438, 9.865], [2.837, 3.448, 9.134], [5.05, 7.768, 9.569], [8.251, 4.642, 6.292], [4.231, 4.825, 10.91], [8.01, 7.027, 12.277], [5.024, 4.928, 13.525], [6.03, 10.327, 8.697], [4.247, 4.987, 6.529], [6.254, 0.215, 10.232], [10.263, 1.562, 8.781], [2.341, 8.53, 10.304], [8.074, 7.434, 7.701], [4.642, 2.486, 6.275], [9.298, 1.867, 6.008], [9.106, 3.44, 5.57], [1.943, 1.922, 11.123], [2.879, 0.58, 6.182], [5.548, 1.143, 11.367], [1.386, 5.9, 11.66], [4.71, 0.629, 8.156], [7.489, 8.835, 5.587], [4.14, 0.565, 12.028], [4.408, 0.924, 6.566], [1.867, 7.046, 10.693], [2.984, 1.65, 12.344], [7.22, 0.104, 7.644], [5.104, 6.222, 14.538], [5.75, 8.758, 8.46], [9.016, 5.047, 7.682], [2.831, 7.26, 6.626], [3.393, 3.149, 12.84], [1.544, 9.696, 11.063], [1.318, 0.357, 6.562], [1.547, 7.996, 7.353], [1.589, 3.174, 10.137], [2.564, 5.667, 12.803], [1.306, 4.473, 11.0], [7.268, 7.373, 6.268], [4.265, 6.544, 6.949], [6.902, 9.374, 12.753], [5.257, 3.793, 6.961], [1.049, 0.831, 8.099], [6.606, 7.855, 12.33], [5.643, 7.14, 6.307], [7.098, 10.354, 6.032], [4.898, 2.424, 10.651], [3.932, 8.597, 10.426], [0.276, 7.023, 7.636], [10.43, 10.064, 11.182], [5.595, 7.372, 13.503], [0.219, 2.977, 9.351], [8.124, 0.929, 5.37], [9.309, 7.111, 11.35], [2.57, 1.794, 18.979], [0.771, 1.903, 23.162], [0.772, 7.158, 23.16], [6.024, 3.056, 23.584], [2.597, 4.664, 20.054], [6.067, 3.248, 18.354], [9.525, 8.308, 23.585], [9.522, 9.743, 22.056], [0.809, 0.532, 19.417], [9.443, 10.263, 19.954], [2.516, 8.306, 23.586], [7.771, 7.16, 23.165], [7.771, 0.654, 21.576], [4.27, 0.654, 21.574], [2.521, 4.492, 22.064], [6.022, 8.307, 23.593], [9.522, 5.866, 23.534], [5.813, 7.04, 19.153], [6.562, 3.01, 16.326], [2.704, 2.445, 16.273], [3.782, 0.621, 16.074], [2.291, 8.664, 17.869], [7.603, 0.637, 19.509], [1.073, 4.282, 18.04], [7.775, 3.38, 21.769], [4.271, 5.905, 21.578], [0.774, 5.897, 21.581], [0.983, 4.154, 14.563], [0.773, 3.371, 21.771], [4.271, 7.156, 23.165], [6.018, 0.616, 23.53], [2.52, 9.741, 22.055], [8.216, 4.643, 14.476], [0.771, 8.621, 21.762], [2.524, 5.864, 23.535], [6.023, 4.496, 22.059], [5.111, 1.441, 17.495], [4.334, 0.531, 19.361], [9.577, 5.023, 19.766], [6.021, 9.744, 22.061], [9.525, 4.494, 22.063], [7.551, 6.216, 19.272], [7.687, 0.462, 17.475], [0.641, 9.88, 17.789], [1.68, 6.391, 14.818], [6.017, 9.914, 19.909], [2.519, 3.053, 23.592], [6.098, 4.639, 19.916], [4.272, 3.379, 21.774], [10.298, 1.761, 18.212], [0.404, 7.518, 18.723], [4.326, 5.772, 19.457], [9.86, 9.399, 15.607], [9.52, 0.613, 23.529], [4.272, 8.628, 21.776], [0.771, 0.647, 21.577], [7.665, 4.812, 17.717], [8.006, 2.597, 19.052], [7.77, 5.906, 21.581], [1.282, 7.988, 13.79], [9.51, 0.788, 16.421], [9.522, 3.055, 23.589], [6.02, 5.865, 23.533], [2.397, 9.815, 15.711], [7.772, 1.91, 23.158], [1.034, 5.822, 19.459], [7.77, 8.628, 21.774], [2.52, 0.611, 23.527], [4.27, 1.906, 23.16], [9.492, 3.618, 18.183], [2.489, 9.827, 19.869], [7.956, 0.871, 15.022], [9.958, 7.759, 16.913], [9.783, 4.458, 15.069], [8.369, 7.47, 18.01], [0.384, 1.32, 15.17], [6.614, 1.237, 16.224], [2.849, 6.988, 18.924], [2.601, 3.268, 17.961], [3.938, 9.826, 17.694], [4.182, 4.166, 18.098], [6.864, 0.314, 13.727], [5.784, 1.903, 19.799], [2.331, 1.192, 13.771], [1.58, 7.458, 16.488], [5.481, 0.455, 15.019], [7.191, 4.589, 15.837], [3.618, 6.471, 15.119], [6.061, 5.887, 15.759], [0.9, 9.881, 14.259], [10.171, 6.08, 15.758], [1.602, 2.525, 14.865], [9.438, 3.18, 16.28]]}, "run_times": ["melt and quench of 2 cells with the learned potential PET-MAD, 64 runs (165 atoms): 2,112 to 6,407 s each on 4 vCPUs (AMD EPYC, Intel Xeon).", "r²SCAN relaxation, 128 runs (165 atoms): 99 to 1,020 s each on 16 vCPUs (AMD EPYC, Intel Xeon).", "HSE06 single point, 3 runs (165 atoms): 383 to 416 s each on 16 vCPUs (AMD EPYC)."]}